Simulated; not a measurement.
{"material": "amorphous As₄₁Te₅₉", "family": "selector and phase-change alloys", "design": {"base": "Te", "second": "As", "second_percent": 41, "third": null, "third_percent": 0, "fourth": null, "fourth_percent": 0}, "nominal_atomic_percent": {"As": 41.0, "Te": 59.0}, "method": "A learned potential (a NEP) cooled 6 melts of about 100 atoms (starting temperature 1200 K) at 0.7 K/ps, under 0.3 GPa, and another, PET-MAD, annealed them. r²SCAN+rVV10 then relaxed each glass's atoms and volume at 0 K. The melts were cooled under a load, which was chosen to bring six trial glasses near their measured densities. So fast a quench leaves more disorder than a real glass has, and the composition may really crystallise or unmix. VASP then calculated the cells in r²SCAN+rVV10 at one k-point, without spin. A cell counts as relaxed if no force is over 0.15 eV/Å. A learned potential proposes how the ions follow a strain or a field, and directions in which it slides are pinned. That can leave one cell's modulus a fifth too high. The moduli are Voigt's averages, an upper bound. Neighbours are counted within 0.4 Å of the sum of their covalent radii but not across four-membered rings, and their means are over the atoms. The mean bond length averages each kind of bond's median. The formation energy is from the elements' crystals and molecules, whose runs had their own cutoff and k-meshes, with no correction. The electrons' responses are plain r²SCAN's. The spectrum is of independent electrons on a finer mesh, with the empty bands raised by HSE06's shift. Tauc's line is fitted where α is 100,000 to 400,000 per cm. The index is at 1550 nm, from that spectrum alone. The index leaves out the defects' absorption, below the Tauc gap or under 0.25 eV in r²SCAN. A nearly gapless cell's index can be a fifth from the others'.", "check_against_measurements": {"summary": "Against measurements on chalcogenide films and glasses, this method's mean error, and its root-mean-square error in a change, were: density 3% low and 4% (32 cases, and 1 with no value); Young's modulus 14% low and 20% (32 cases); index 7% high and 11% (18 cases); dielectric constant κ 4% high and 24% (8 cases, and 2 with no value); Tauc gap 22% low and 29% (27 cases). Over amorphous materials of all sorts, they were 1% high and 2% for 50 bond lengths, and 1% high and 13% for 53 coordination numbers. Between like materials the Tauc gap did no better than predicting no change. There were too few cases to judge dielectric constant κ. No formation energy or thermal conductivity was compared.", "properties": {"density": {"bar": "met", "least_change_taken_as_resolved": "10%"}, "Young's modulus": {"bar": "missed, with an error in a change of 20%, against a bar of 13% and 44% for predicting no change", "least_change_taken_as_resolved": "22%"}, "refractive index": {"bar": "missed, with an error in a change of 11%, against a bar of 3.5% and 22% for predicting no change", "least_change_taken_as_resolved": "13%"}, "mean bond length": {"bar": "missed, with an error in a change of 2.7% among films, against a bar of 2% and 22% for predicting no change", "least_change_taken_as_resolved": "4%"}, "mean coordination number": {"bar": "missed, with an error in a change of 13% (15% among films), against a bar of 10% and 69% for predicting no change", "least_change_taken_as_resolved": "17%"}}, "failed": {"Tauc gap, between like materials": "an error in a change of 29%, against a bar of 9% and 24% for predicting no change"}}, "remarks": ["Tauc's line is fitted to the cells' mean r²SCAN spectrum of independent electrons, raised by that much, where α is 100,000 to 400,000 cm⁻¹."], "density_g_per_cm3": {"mean": 5.383, "standard_error": 0.023, "cells": 6}, "youngs_modulus_gpa": {"mean": 19.864, "standard_error": 0.474, "cells": 6}, "refractive_index": {"mean": 4.468, "standard_error": 0.048, "cells": 4}, "tauc_gap_ev": {"mean": 0.65, "standard_error": 0.029, "cells": 4}, "mean_coordination": {"mean": 2.493, "standard_error": 0.017, "cells": 6}, "mean_bond_length_angstrom": {"mean": 2.659, "standard_error": 0.005, "cells": 6}, "formation_energy_ev_per_atom": {"mean": 0.116, "standard_error": 0.001, "cells": 6}, "reuss_lower_bound_on_youngs_modulus_gpa": 18.395, "neighbours": {"As": {"As": {"number": 1.488, "median_distance_angstrom": 2.5}, "Te": {"number": 1.541, "median_distance_angstrom": 2.654}}, "Te": {"As": {"number": 1.071, "median_distance_angstrom": 2.654}, "Te": {"number": 1.051, "median_distance_angstrom": 2.825}}}, "spectrum": {"note": "Near and below the gap it includes the defect states that so fast a quench leaves.", "photon_energy_ev": [0.1, 0.6, 1.1, 1.6, 2.1, 2.6, 3.1, 3.6], "epsilon_2": [0.0, 5.005, 7.095, 12.47, 16.68, 17.616, 16.021, 14.062]}, "notes_on_the_results": {"remarks": ["Cell 1 gave no response to a field. Its gap in r²SCAN is under 0.25 eV, which is too narrow for a finite field.", "Cell 2 gave no response to a field. The electrons didn't reach self-consistency.", "Cell 3 gave no response to a field. Its Born charges missed their sum rule by over 0.1 e an atom, as a stalled run's can, and it is left out.", "Cell 4 gave no response to a field. Its gap in r²SCAN is under 0.25 eV, which is too narrow for a finite field.", "HSE06's highest filled and lowest empty levels at Γ, which may be a defect's, lie 0.33, 0.93, 0.60, 0.29 eV apart in the cells. It puts the six levels on each side of the gap 0.30 eV further apart, on average, than r²SCAN does.", "The cells' own indices are 4.547, 4.368, 4.431, 4.556, and those cells' mean density is 5.395 g/cm³.", "These cells' mean spectrum absorbs at the index's wavelength (α is about 40,000 cm⁻¹), so that figure is the real part."]}, "run_times": ["melt and quench on a learned NEP in LAMMPS, and an anneal on PET-MAD-S 1.6, 6 runs (98 to 102 atoms): 855 to 1,251 s each on 4 vCPUs (AMD EPYC, Intel Xeon).", "r²SCAN+rVV10 relaxation in VASP, 6 runs (98 to 102 atoms): 991 to 1,653 s each on 16 vCPUs (AMD EPYC, Intel Xeon).", "r²SCAN response to a field in VASP, with no result, 3 runs: 79 to 4,551 s each on 16 vCPUs (AMD EPYC, Intel Xeon).", "r²SCAN+rVV10 elastic constants in VASP, 6 runs (98 to 102 atoms): 1,029 to 1,365 s each on 16 vCPUs (AMD EPYC, Intel Xeon).", "HSE06 levels in VASP, 4 runs (98 to 102 atoms): 113 to 462 s each on 16 vCPUs (AMD EPYC).", "r²SCAN optical spectrum in VASP, 4 runs (98 to 102 atoms): 667 to 1,013 s each on 16 vCPUs (AMD EPYC).", "r²SCAN response to a field in VASP (98 atoms): 7,473 s on 16 vCPUs (AMD EPYC)."]}